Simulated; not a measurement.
{"formula": "EuB2S4", "space_group": "P2_1/c", "property": "a calculation that gave no result", "of": {"calculation": "magnetocrystalline anisotropy", "settings": {"functional": "r2SCAN", "self-consistent": true}}, "method": {"name": "magnetocrystalline anisotropy, for the crystal as relaxed in r²SCAN", "program": "dft"}, "notes": ["The remaining notes are on the crystal's structure and ground state.", "r²SCAN can make the volume of a compound of divalent Eu 5% too small.", "r²SCAN puts europium's filled 4f states too high, so the real gap may be much wider than r²SCAN's.", "r²SCAN can choose the wrong magnetic order, or give one to a crystal that really has none."], "structure": {"cell": {"a": 6.427, "b": 14.094, "c": 6.101, "beta": 109.85}, "sites": [["Eu", "4e", 0.189, 0.1032, 0.3007], ["B", "4e", 0.2697, 0.7273, 0.8247], ["B", "4e", 0.4671, 0.5836, 0.5729], ["S", "4e", 0.0821, 0.7395, 0.0106], ["S", "4e", 0.2629, 0.0067, 0.8584], ["S", "4e", 0.3728, 0.5984, 0.8365], ["S", "4e", 0.4696, 0.1963, 0.0566]], "relaxed_in": "r²SCAN", "starting_structure": "a measured one from the Crystallography Open Database"}, "ground_state": {"method": "r²SCAN", "program": "dft", "energy_above_hull_meV_per_atom": 0, "magnetic_order": "ferromagnetic"}, "notes_on_the_results": {"notes": ["The anisotropy is not settled, since the spins' response to spin–orbit coupling comes out unstable. An unstable response may be the method's fault, or the calculated collinear order may be no minimum."]}, "run_times": {"this_calculation": ["r²SCAN single point with force-theorem magnetic anisotropy, stopped by an error, 3 runs (28 atoms, 20 k-points, spin-polarised): 68 to 79 s each on 16 vCPUs (AMD EPYC), summing to 3.7 min."]}}